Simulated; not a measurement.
{"formula": "Al2O3", "space_group": "R-3c", "property": "relaxed structure and ground state", "method": {"name": "r²SCANh", "program": "dft", "in_general": "The crystal is relaxed with density functional theory in a plane-wave PAW code, using r²SCANh, a hybrid of r²SCAN with a tenth of exact exchange, with spin. DFT starts from a learned potential's guess (PET-MAD or PET-OMat) where that lies near the starting structure, and from the starting structure too where the guess goes far. A few collinear magnetic orders are tried wherever a moment survives, and the relaxation keeps the starting symmetry unless such an order lowers it. All this is at 0 K, for perfectly ordered crystals, without zero-point energy, spin–orbit coupling, a Hubbard U or long-range dispersion forces. Here r²SCAN relaxes each crystal first and searches its magnetic orders. r²SCANh then relaxes it again on a coarser k-mesh, and its energy is corrected to the usual mesh by the change that r²SCAN shows between the two. That leaves an error of about 2 meV per atom in an insulator, and up to 20 in a metal. Where both functionals give a crystal no moments and a gap of over 0.15 eV, and r²SCAN shows that the coarser mesh displaces its structure, that is corrected in the same way."}, "structure": {"cell": {"a": 4.745, "c": 12.96}, "sites": [["Al", "12c", 0, 0, 0.1481], ["O", "18e", 0.3064, 0, 0.25]], "relaxed_in": "r²SCANh", "starting_structure": "a measured one from the Crystallography Open Database", "before_relaxation": {"space_group": "R-3c", "cell": {"a": 4.758, "c": 12.99}, "sites": [["Al", "12c", 0, 0, 0.1477], ["O", "18e", 0.3062, 0, 0.25]]}}, "values": {"volume_Å3_per_atom": 8.42, "density_g_per_cm3": 4.02, "formation_energy_eV_per_atom": -3.343, "band_gap_eV": 8.17, "least_direct_gap_eV": 8.17, "magnetic_order": "none"}, "measured": ["Measured at 298 K: a = 4.758 Å and c = 12.990 Å (Schreyer et al., Journal of Applied Crystallography, 2014; COD 2300448). The relaxed volume is 0.8% smaller. In the measured cell, the relaxed fractional coordinates put every atom within 0.01 Å of its measured place."], "notes_on_the_results": {"notes": ["Relaxed Al₂O₃: space group R-3c, 10 atoms in the primitive cell, 8.42 Å³ per atom, 4.02 g/cm³", "Neighbours: Al has 6 O (3 at 1.85 and 3 at 1.96 Å) [AlO₆ octahedron, angles 80 to 101°]. O has 4 Al (2 at 1.85 and 2 at 1.96 Å). The shortest Al–Al distance is 2.64 Å.", "Formation energy: −3.343 eV per atom, from fcc Al (space group Fm-3m) and O₂ molecules.", "Magnetism: no moments.", "r²SCAN had relaxed the crystal to 8.50 Å³ per atom.", "Band gap (r²SCANh): 8.17 eV, direct, at Γ. On this structure r²SCAN's gap is 7.25 eV, and direct."]}, "run_times": {"this_calculation": ["r²SCAN single point, 4 runs (10 atoms): from 2 s (50 k-points) to 11 s (448 k-points) on 4 vCPUs (Intel Xeon), summing to 23 s.", "r²SCAN relaxation (10 atoms, 100 k-points, 5 steps): 18 s on 4 vCPUs (Intel Xeon).", "r²SCANh relaxation (10 atoms, 50 k-points, 4 steps): 22 s on 16 vCPUs (Intel Xeon).", "r²SCAN single point with band energies, 2 runs (10 atoms, 100 k-points): 5 s (bands at 3 k-points) and 12 s (bands at 101 k-points) on 4 vCPUs (Intel Xeon).", "r²SCANh single point with band energies (10 atoms, 4×4×4 k-mesh, bands at 1 k-point): 46 s on 16 vCPUs (Intel Xeon).", "Together these used 22 vCPU-minutes."]}}